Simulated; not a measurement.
{"formula": "Y5Al3C4", "space_group": "P4/mbm", "property": "barrier to an atom's migration", "of": {"atom": "C", "mechanism": "vacancy", "path": "the easiest"}, "method": {"name": "r²SCAN in a supercell, on paths from nudged elastic bands in the learned potential PET-MAD", "program": "The DFT code, with UPET 0.3.1 and ASE 3.30 for the paths", "known_error": ""}, "notes": ["The barrier is the least energy, above the lowest form of one isolated vacancy, at which the hops that were found join into an endless path. The energy to make the vacancy, its binding to other defects, and zero-point motion are left out.", "The supercell has 72 atoms and repeats every 10.5 Å, with the crystal's lattice held. The vacancy is neutral, since the crystal is a metal.", "The potential's own figures and the size corrections come from structures that the learned potential PET-MAD relaxed and DFT didn't. The potential was trained on r²SCAN.", "Each energy has its own size correction, for the strain between the defect and its periodic copies, which the potential finds in a cell of 288 atoms.", "An element's sites are numbered in the order in which the structure lists them.", "The search follows a limited number of forms and hops, and can miss a lower path.", "Fixed settings of the search for hops, unless a run says otherwise: BFGS relaxes the defect's forms to 0.015 eV/Å or for 150 steps, whichever comes first. Each hop is first relaxed halfway along, in up to 5 of the roomiest ways past the atoms in between. Only hops that may bear on a barrier, and a few more, get a band, by one of those ways. Another way gets one only if its middle lies below that band's top, so a lower way can be missed. A band starts with 5 to 9 images between its ends, and has springs of 1 eV/Å² and the improved tangent. FIRE moves it to 0.3 eV/Å or for 25 steps, and then, with its top image climbing and looser limits for the others, to 0.04 eV/Å or for 80 steps. A band that passes a resting place is split there. A top image that hasn't settled is then moved on its own, by BFGS. A hop is given up if its ends relax to other places, if over 0.12 eV/Å is left on its top image, or if an atom jumps over 2.2 Å between images. In a larger cell BFGS relaxes each form and saddle to 0.01 eV/Å or for 110 steps, with a saddle kept from moving along its unstable mode, or along its band if none is found. It counts as lost there if its fastest atom's distance to one of its 4 nearest neighbours changes by over 0.3 Å. Any band still running 120 minutes into the search is stopped, and so is any relaxation at 180 minutes.", "Fixed settings of the denser bands in PET-MAD: up to 12 hops that still have no saddle, and may decide the easiest path or the barrier that was asked for, get such bands from two starts, and keep the lower. Those have 7 to 35 images between their ends, whatever number the run has set, and springs of 5 eV/Å². FIRE moves them whole for up to 250 steps, and only then do their top images climb, by BFGS. They are given up 220 minutes into the search, and in this potential the search's other two limits on time are 180 minutes longer than usual.", "Fixed settings of DFT's correction of a hop: it takes up to 10 quasi-Newton steps, which start from the potential's force constants and move no atom over 0.2 Å. They end once the next is predicted to change the energy by under 0.02 eV, or 0.06 after the last that is allowed, and that change is added. A saddle whose first forces reach 0.15 eV/Å (rms) is also tested by a step off it, if any step is left."], "values": {"barrier_eV": 2.85, "path_crosses_the_crystal": "along c", "hops_calculated_in_DFT": [{"between": "C1 and C1", "length_Å": 3.51, "direction": "along c", "saddle_above_the_lowest_form_eV": 2.85}], "neighbours_of_the_moving_atom": {"at_the_limiting_saddle": "1 Al at 1.86 Å and 1 Y at 2.20 Å", "nearest_other_atom_there": "Y at 2.67 Å", "nearest_Al_there_had_they_not_moved": "1.50 Å", "nearest_Al_when_it_is_on_its_lattice_site": "2 at 2.07 Å"}, "size_correction_in_the_barrier_eV": 0.06, "by_the_learned_potential_alone": {"barrier_eV": 2.84, "energies_along_the_limiting_hop_without_size_correction_eV": [0.21, 0.82, 2.04, 2.63, 2.77, 2.6, 1.92, 0.79, 0.21], "limiting_hop_bows_by_Å": 0.4}}, "structure": {"cell": {"a": 10.904, "c": 3.514}, "sites": [["Y", "2c", 0, 0.5, 0.5], ["Y", "8i", 0.0504, 0.2293, 0], ["Al", "2b", 0, 0, 0.5], ["Al", "4h", 0.2043, 0.7043, 0.5], ["C", "4g", 0.1329, 0.6329, 0], ["C", "4h", 0.3378, 0.8378, 0.5]], "relaxed_in": "r²SCAN", "starting_structure": "a calculated one from the Materials Project"}, "ground_state": {"method": "r²SCAN", "program": "dft", "energy_above_hull_meV_per_atom": 10, "magnetic_order": "none"}, "notes_on_the_results": {"notes": ["As the potential relaxes it, without DFT, the vacancy is lowest at C2. It is 0.21 eV higher at C1.", "The search found no way from C2 onto the endless path that is as low as the path itself, whose forms lie about 0.2 eV or more above that one. That difference is part of the barrier, which therefore suits vacancies that have had time to settle among their forms. One that is already on the path moves more easily.", "On the potential's vacancy and saddle, r²SCAN found forces of 0.11 eV/Å (rms). Relaxing them in r²SCAN moved atoms by up to 0.05 Å. That took 1 step for the vacancy and 1 step for the saddle.", "Of 6 candidate hops, the potential has a finished band for each. With no correction for the cell's size, it has the limiting hop's top at 2.77 eV. The lowest hops that this calculation left to the potential are one from C1 to C1, of 4.10 Å along ⟨110⟩, with its top at 3.48 eV; one from C2 to C1, of 3.61 Å, at 3.52 eV by a path that bows 2.0 Å; one from C2 to C1, of 3.68 Å, at 3.58 eV.", "Joining hops into one network in all three directions takes 3.65 eV, by a calculation that rests partly on structures which only the potential relaxed.", "In the supercell the potential has 2.77 eV for the saddle that limits its own easiest path, and on the same structures, with no atom moved, a second potential, PET-OMat, has 2.40 eV."]}, "run_times": {"this_property": ["The learned potential PET-MAD, relaxations and nudged elastic bands for a vacancy's hops, then single points of the smaller cell in PET-OMat (71 atoms, at least 6 paths, minima and saddles relaxed again with 287 atoms): 65 min on 16 vCPUs (AMD EPYC).", "The learned potential PET-MAD, finite-difference Hessian to precondition DFT's steps, 2 runs (71 atoms): 54 to 57 s each on 4 vCPUs (AMD EPYC).", "r²SCAN single point, 4 runs (71 atoms, 54 k-points): 52 to 92 s each on 16 vCPUs (AMD EPYC), summing to 4.5 min.", "Together these used 19 vCPU-hours."]}}